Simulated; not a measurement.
{"material": "amorphous Si₇₅Zr₁₇B₈ oxide", "nominal_atomic_percent": {"B": 2.7, "O": 66.22, "Si": 25.34, "Zr": 5.74}, "how_its_cells_were_made": "The learned potential PET-MAD-S 1.6 cooled 6 melts of about 99 atoms (starting temperature 4400 to 4500 K) at 120 K/ps, with its pressure corrected to DFT's, to 45% of their starting temperature, and then to 300 K in a few ps. VASP, in r²SCAN+rVV10 without spin, then relaxed each glass's atoms and volume at 0 K. Springs kept the hot anions from pairing. So fast a quench leaves more disorder than a real glass has, and the composition may really crystallise or unmix.", "cell": "Number 1 of 6. One cell's values scatter about the glass's.", "atoms_in_the_cell": {"B": 2, "O": 65, "Si": 25, "Zr": 6}, "structure": {"method": "A learned potential's quench, last relaxed in r²SCAN+rVV10 by our DFT code.", "cubic_cell_side_angstrom": 11.4, "positions_angstrom": {"B": [[0.53, 2.19, 4.16], [11.07, 5.19, 10.25]], "O": [[8.32, 10.14, 4.37], [0.07, 5.24, 4.64], [7.65, 6.8, 1.11], [6.41, 0.55, 4.13], [4.62, 6.19, 7.06], [3.45, 6.17, 10.83], [1.19, 1.3, 1.48], [9.7, 7.91, 4.94], [1.58, 3.02, 4.46], [1.0, 4.05, 6.8], [9.96, 6.01, 2.28], [5.87, 9.44, 4.69], [5.51, 1.64, 7.03], [1.06, 7.7, 3.67], [0.67, 6.61, 7.11], [2.6, 7.23, 1.65], [1.46, 10.96, 7.56], [8.21, 2.91, 10.44], [3.49, 1.2, 11.27], [10.07, 10.43, 7.16], [7.09, 0.88, 8.93], [4.09, 3.75, 6.7], [2.95, 8.9, 8.23], [10.71, 2.68, 3.85], [2.21, 5.14, 8.81], [6.15, 8.8, 1.92], [6.78, 9.08, 10.78], [7.05, 6.55, 6.2], [0.97, 9.07, 6.18], [7.02, 11.0, 6.55], [6.8, 6.88, 3.59], [6.83, 6.62, 8.83], [10.45, 10.91, 1.0], [3.57, 8.45, 3.77], [1.33, 1.7, 9.17], [1.84, 9.71, 2.17], [2.2, 3.87, 11.2], [4.31, 8.55, 0.1], [5.11, 6.44, 1.49], [2.87, 1.52, 6.95], [3.77, 9.87, 6.05], [4.31, 2.03, 4.73], [10.2, 4.56, 11.07], [9.65, 7.47, 11.3], [5.33, 10.92, 0.67], [10.48, 1.88, 11.17], [5.39, 5.08, 4.81], [2.71, 5.35, 5.22], [8.08, 4.76, 4.42], [8.26, 0.46, 11.23], [10.77, 10.09, 3.96], [9.0, 8.8, 8.9], [4.86, 1.6, 2.17], [5.99, 1.86, 11.17], [5.57, 8.46, 7.5], [0.71, 5.92, 10.78], [10.29, 11.02, 9.75], [9.09, 3.35, 1.62], [0.73, 0.81, 4.16], [10.98, 4.97, 8.9], [0.21, 1.42, 6.66], [4.95, 10.8, 8.26], [3.99, 11.04, 3.71], [0.26, 9.01, 8.76], [9.24, 8.53, 2.38]], "Si": [[5.65, 9.39, 0.48], [9.87, 0.31, 11.15], [3.87, 7.1, 0.66], [1.47, 1.23, 7.66], [4.33, 9.47, 7.54], [9.26, 7.19, 1.44], [4.9, 0.99, 3.65], [6.87, 5.77, 4.78], [4.28, 9.67, 4.53], [9.46, 3.19, 0.06], [6.4, 7.21, 2.09], [2.18, 5.29, 10.43], [2.26, 8.29, 2.8], [4.18, 2.2, 6.33], [4.88, 1.06, 0.63], [6.92, 10.65, 4.96], [6.05, 6.91, 7.44], [1.47, 9.32, 7.74], [4.19, 5.13, 5.92], [10.22, 9.82, 8.66], [6.17, 0.36, 7.72], [7.35, 1.53, 10.4], [1.35, 4.41, 5.25], [0.86, 5.22, 7.91], [9.45, 9.12, 3.88]], "Zr": [[0.0, 11.0, 5.84], [7.98, 7.7, 10.12], [9.67, 4.32, 3.29], [0.49, 11.12, 2.36], [0.12, 7.26, 5.29], [1.72, 2.0, 11.12]]}}, "density": {"method": "The volume that VASP's r²SCAN+rVV10 gave after the learned potential's quench.", "known_error": "It was 4% from the measured density (root mean square) in 45 oxide glasses and dense films.", "g_per_cm3": 2.59}, "thermal_conductivity": {"method": "Calculated by the harmonic theory of Allen and Feldman, in r²SCAN+rVV10 without spin, by our plane-wave PAW DFT code. That relaxed the cell's atoms again at its volume, to 0.003 eV/Å, and found its force constants by perturbation theory, at 500 eV and Γ. They were interpolated to 4×4×4 wavevectors, with the long-ranged forces of the Born charges. A mode's diffusivity sums its couplings to the others by the heat flux, and we gave that sum's delta function a Gaussian's standard deviation of 1.5 meV, which is four spacings of the lower half of the modes. The modes have Bose–Einstein statistics, and the structure is frozen at every temperature. Anharmonicity, the long free paths of sound waves, any electrons' heat and a film's interfaces are left out.", "known_error": "It usually reads low, and it failed its check on films. For about 55 bulk oxide glasses at room temperature, it gave a median 0.8 of the measured value, and 0.65 to 1.1 for eight in ten. About a quarter of those were measured as diffusivities, which we multiplied by our own heat capacities. For 19 oxide and nitride films the median was 0.8 too, but that range was 0.5 to 1.6, and it predicted the changes between one laboratory's films no better than assuming none. In–Zn and In–Ga–Zn oxides read 0.45 to 0.75, and no oxide of Hf or Zr could be checked. Other temperatures are nearly unchecked, and the cold values can be much lower still, as Si₃N₄'s was at 100 K.", "at_300_k_w_per_m_k": 0.674, "along_x_y_and_z_at_300_k_w_per_m_k": [0.653, 0.632, 0.738], "by_temperature_w_per_m_k": {"100 K": 0.378, "150 K": 0.495, "200 K": 0.573, "250 K": 0.63, "300 K": 0.674, "400 K": 0.737, "500 K": 0.778, "600 K": 0.805}}, "dielectric_response": {"method": "Perturbation theory in r²SCAN+rVV10 by our DFT code, on a shifted 2×2×2 mesh, with the ions' part from the harmonic modes at Γ. One soft mode can dominate that part in a cell.", "known_error": "These weren't themselves checked against measurements. In 356 oxide cells both constants were a median 2% above those of a method in VASP, whose static constant erred by about 25% against measured oxides. That one was 1.6 to 1.8 times too high for five of nine films with much La or Zr, and only 0.4 to 0.6 of the four highest measured constants, those of Nb₂O₅, SrTa₂O₆, LaLuO₃ and a bismuth borate.", "electronic_dielectric_constant": 2.41, "static_dielectric_constant": 4.94, "mean_born_charges_e": {"B": 2.32, "O": -1.74, "Si": 3.3, "Zr": 4.29}}, "run_times": ["r²SCAN+rVV10 relaxation, perturbation theory with a field and Allen–Feldman sums in our DFT code (98 atoms): 554 s on 16 vCPUs (AMD EPYC)."]}